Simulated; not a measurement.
{"formula": "YThPd6", "space_group": "P4/mmm", "property": "plasma frequency and Fermi velocity", "method": {"name": "r²SCAN", "program": "The DFT code and BoltzTraP2 26.3.1", "known_error": "In our tests on 28 metals, its plasma frequencies missed the measured ones by 13% in the median and were mostly too high, most of all in the magnets Fe and FeSn, at 1.7 and 2.6 times the measured."}, "notes": ["BoltzTraP2 interpolated the bands from 354 irreducible k-points. The sums over the Fermi surface are at 300 K, without spin–orbit coupling. The plasma frequency is Drude's, unscreened. All electrons are taken to have one mean free path λ, which isn't calculated. Correlations that make electrons heavier are left out."], "structure": {"cell": {"a": 4.144, "c": 8.26}, "sites": [["Y", "1a", 0, 0, 0], ["Th", "1b", 0, 0, 0.5], ["Pd", "1c", 0.5, 0.5, 0], ["Pd", "1d", 0.5, 0.5, 0.5], ["Pd", "4i", 0, 0.5, 0.2488]], "relaxed_in": "r²SCAN", "starting_structure": "a calculated one from the Alexandria database"}, "values": {"plasma_frequency_eV": 4.0, "rms_fermi_velocity_1e5_m_per_s": 8.77, "resistivity_times_mean_free_path_1e-16_ohm_m2": 27.9, "lowest_plasma_frequency_eV": 3.54, "highest_plasma_frequency_eV": 4.2, "resistivity_times_mean_free_path_along_best_axis_1e-16_ohm_m2": 24.5, "resistivity_times_mean_free_path_along_worst_axis_1e-16_ohm_m2": 38.6}, "ground_state": {"method": "r²SCAN", "program": "dft", "energy_above_hull_meV_per_atom": 0, "magnetic_order": "none"}, "notes_on_the_results": {"notes": ["The plasma frequency is 4.20 eV in the ab plane and 3.54 along c, with a root mean square of 4.00. On their own k-mesh, these sums have 0.14 states per eV and atom at the Fermi level.", "The resistivity times λ is 24.5 × 10⁻¹⁶ Ω m² in the ab plane and 38.6 along c, with a harmonic mean of 27.9."]}, "run_times": {"this_property": ["r²SCAN single point with band energies, 2 runs (8 atoms, 294 k-points): 19 s (bands at 147 k-points) and 26 s (bands at 65 k-points) on 4 vCPUs (Intel Xeon).", "r²SCAN single point with band energies, 3 runs (8 atoms, 294 k-points): from 9 s to 21 s (both of those: bands at 320 k-points) on 16 vCPUs, summing to 43 s.", "BoltzTraP2, band interpolation and Boltzmann transport, 3 runs (8 atoms, 2 bands): from 8 s (65 irreducible k-points) to 11 s (147 irreducible k-points) on 4 vCPUs (AMD EPYC), summing to 28 s.", "Together these used 16 vCPU-minutes."]}}